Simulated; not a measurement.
{"property": "hyperfine couplings of a paramagnetic defect, as ESR and ENDOR would see them", "host": "wurtzite GaN", "formula": "GaN", "defect": "an interstitial Mo", "symbol": "Mo_i", "charge": 1, "spin_S": "1/2", "method": "Every coupling is calculated by DFT, and not measured, in the plane-wave PAW program VASP 6.6.1 (a patched build), with the tensors as in Szász, Hornos, Marsman and Gali (Phys. Rev. B 88, 075202). Each is under its method's name: the screened hybrid HSE06; DD-PBE0, an unscreened hybrid with a share of 1/ε∞ = 0.184 of exact exchange (with ε∞ from r²SCAN in our DFT code); the meta-GGA r²SCAN; or the GGA PBEsol. With less exact exchange a trapped carrier tends to spread further. The cell has 156 sites, on r²SCAN's lattice from our DFT code, with one mean-value k-point, a cutoff of 405 eV and the PAW files Ga_d_GW, Mo_sv_GW and N. The starting structure and the spin came from an earlier search over sites, shapes and spins, in r²SCAN and HSE06 in our DFT code. HSE06 relaxed it at that spin, aiming at forces under 0.05 eV/Å. Each method was then made self-consistent at that one structure and spin, from HSE06's orbitals. To show the one k-point's error, which is probably smaller in the hybrids, PBEsol was also run on a 2×2×2 Monkhorst–Pack mesh. The contact term includes VASP's perturbative term for the core's polarisation at Mo and N, which VASP finds with a GGA's potential in every method. It leaves out the frozen core's polarisation at Ga. The calculation is scalar-relativistic, with no spin–orbit coupling, and so has no g shift and no orbital term. It has no vibrations either. Nuclear spins, moments and abundances are from EasySpin's table, after Stone (IAEA INDC(NDS)-0658 and 0650).", "lab_check": "For transition-metal guests' own nuclei, the method missed its check against 28 measured couplings: HSE06's median error in a coupling's size was 39%, with 8 within 30%. DD-PBE0's was 39%, r²SCAN's 51% and PBEsol's 48%. Even the 16 d³ and d⁵ ions of V to Fe, which have little orbital moment, were all too small in size in HSE06, by 30 to 57%. The 5 d⁷ and d⁸ ions of Co, Ni and Cu, whose orbital term is left out, were all too large, by 15 to 216%. For nuclei other than transition-metal guests' own, the method passed its check against 73 measured couplings of 45 centres: HSE06's median error in a coupling's size was 7%, with 65 within 30%. DD-PBE0's was 7%, r²SCAN's 10% and PBEsol's 19%. HSE06's median error in 16 measured quadrupole couplings' sizes was 8%, and 58 of 71 centres had the point group of their source's model. Signs weren't checked, and many of the measured values were read from abstracts or from others' tables. Another 8 measured centres have no finished calculation.", "known_error": "In tests in HSE06 on a few centres, the largest coupling of the atom with the most spin changed by up to 7% in a cell twice as large (5 centres, in SiC, AlN, Si₃N₄ and HfO₂), by up to 3% with a higher cutoff and finer grids (9 centres), and by under 1% when relaxed further (10). In the first two of those tests, weaker couplings changed by up to 11% and 6%. All of those were at the Γ point. For five more centres in smaller cells of InGaZnO₄, In₂O₃ and ZnO, three of them at a mean-value point, the higher cutoff and finer grids changed none by over 4%. In narrower gaps the spin reaches further, and the errors are larger: for Se⁺ in Si, in PBEsol, 512 sites on a mesh changed the nearest Si's coupling by about 20%, and a weaker one by over a factor of two. Each PAW file was tested on a few small radicals or free ions, against all-electron X2C in PySCF in the same functional, with the coupling's operator by our own code. Each isotope below has VASP's error in a for the worst test with s-like spin, and for the worst with pure p or d spin, whose a comes from polarisation alone, where there was such a test. Those errors are percentages of the all-electron HSE06 value, and a positive one lies on the side away from zero. With p or d spin, much of r²SCAN's and PBEsol's difference from HSE06 in a is this error in the core's treatment, so b and the atoms' spins compare the functionals more fairly. The field gradients weren't tested in that way. Quadrupole couplings of B, Zn, Ga, Ge and In may be somewhat off. Searching 47 defects again, with three times the random moves, found a state that was over 0.1 eV lower at 5 of their 154 stable charges (3%), all in oxides.", "definitions": "Couplings are for H = S·A·I, with the state's whole spin S, and include the sign of the isotope's magnetic moment. The isotropic part a is the contact term. The axial part b is half of the dipolar principal value of largest size, so an axial tensor has a + 2b along its axis and a − b across it. At g = 2, 28.0 MHz splits a line by 1 mT. Vzz is the electric field gradient's principal value of largest size, and η is |Vxx − Vyy|/|Vzz|. In the methods other than HSE06, b and Vzz are from the principal values whose axes lie nearest to HSE06's. An atom's spin is the net spin, in electrons, of all the space that is nearer to it than to any other atom, so a vacancy's is shared among its neighbours. The parts by angular momentum are those within its PAW sphere, which misses much of a diffuse orbital and can take in some of a neighbour's. Places are in Å from the defect's middle. They and the axes are in the Cartesian frame of the primitive cell below. A small v is a vacancy.", "notes": ["Spin lies in the d shell of Mo. Except in high-spin d⁵ and octahedral d³, the missing orbital term can change its couplings by up to a factor of three, or even their sign.", "A list of an atom's neighbours stops at twelve, so more can lie within its range of lengths."], "structure_in_HSE06": {"in_words": "One Mo lies between the sites, with 6 N at 2.25 to 2.36 Å and 6 Ga at 2.30 to 2.69 Å.", "atoms_as_element_x_y_z_spin": ["Mo 0.00 0.00 0.00 0.78", "N 0.00 1.87 1.26 0.05", "N -1.63 -0.94 1.24 0.05", "N 1.62 -0.94 1.25 0.05", "Ga 0.00 2.11 -0.93 0.00", "Ga 1.83 -1.06 -0.92 0.00", "Ga -1.83 -1.06 -0.93 0.00", "N -0.01 -1.89 -1.42 0.01", "N -1.64 0.94 -1.41 0.01", "N 1.64 0.94 -1.41 0.01", "Ga 0.00 -1.91 1.88 0.01", "Ga -1.66 0.95 1.88 0.01", "Ga 1.66 0.95 1.89 0.01"]}, "spin_on_all_atoms_by_element": {"HSE06": {"Ga": 0.05, "Mo": 0.78, "N": 0.18}, "DD-PBE0": {"Ga": 0.05, "Mo": 0.77, "N": 0.18}, "r²SCAN": {"Ga": 0.04, "Mo": 0.77, "N": 0.19}, "PBEsol": {"Ga": 0.07, "Mo": 0.72, "N": 0.21}, "PBEsol on the mesh": {"Ga": 0.07, "Mo": 0.72, "N": 0.21}}, "isotopes": {"⁹⁵Mo": {"I": "5/2", "γ/2π_MHz/T": -2.788, "Q_barn": -0.022, "natural_abundance_percent": 15.92, "tests_on_radicals": {"with pure d spin": {"all_electron_a_in_HSE06_MHz": 182, "VASP's_error_percent": {"HSE06": -7, "r²SCAN": -14, "PBEsol": -7}}}}, "⁶⁹Ga": {"I": "3/2", "γ/2π_MHz/T": 10.248, "Q_barn": 0.171, "natural_abundance_percent": 60.108, "tests_on_radicals": {"with s-like spin": {"all_electron_a_in_HSE06_MHz": 1783, "VASP's_error_percent": {"HSE06": -1, "r²SCAN": -3, "PBEsol": 0}}, "with pure p spin": {"all_electron_a_in_HSE06_MHz": -310, "VASP's_error_percent": {"HSE06": 22, "r²SCAN": 31, "PBEsol": 5}}, "VASP's_error_in_b_in_HSE06_percent": -2}}, "¹⁴N": {"I": "1", "γ/2π_MHz/T": 3.078, "Q_barn": 0.02044, "natural_abundance_percent": 99.632, "tests_on_radicals": {"with s-like spin": {"all_electron_a_in_HSE06_MHz": 127, "VASP's_error_percent": {"HSE06": 2, "r²SCAN": 13, "PBEsol": 5}}, "with pure p spin": {"all_electron_a_in_HSE06_MHz": 26.2, "VASP's_error_percent": {"HSE06": 6, "r²SCAN": 67, "PBEsol": 22}}, "VASP's_error_in_b_in_HSE06_percent": 3}}}, "about_the_shells": "No symmetry was imposed on the runs. The approximate point group has those of the crystal's operations that keep the nearby atoms within 0.07 Å (0.2 Å in a flexible network, if its bonds match), and the main spins and their couplings within 15%, in HSE06 or on a mesh if one was run. Spins and tensors are averaged over it, since the supercell and its k-point often have less symmetry than the defect. Where they split like nuclei by more than that, the group found is too low. A shell is the nuclei of one element that lie about as far from the defect's middle and whose principal values match within about 5% of the largest, by symmetry or by chance. Its values are their mean, and its place, neighbours and axis are those of one of them. Only the defect's own atoms, those with the most spin and the most strongly coupled are given, and none that lies nearly as close to the defect's image in the next cell. The values are for one frozen structure, whose spin can be gathered on fewer atoms than ESR finds. A real centre that hops or tunnels between like distortions shows their average, and one on another of the host's sites may differ.", "approximate_point_group": "C3v", "shells": [{"nucleus": "⁹⁵Mo", "count": 1, "role": "the defect's own and the one with the most spin in HSE06", "place_Å": "0.00 0.00 0.00", "neighbours": "6 N at 2.25 to 2.36 Å and 6 Ga at 2.30 to 2.69 Å", "spin_on_each_atom": {"HSE06": 0.775, "DD-PBE0": 0.766, "r²SCAN": 0.774, "PBEsol": 0.72, "PBEsol on the mesh": 0.72}, "spin_in_its_sphere_in_HSE06": {"s": 0.003, "p": -0.001, "d": 0.651}, "isotropic_a_MHz": {"HSE06": 78.1, "DD-PBE0": 75.4, "r²SCAN": 84.5, "PBEsol": 52.0, "PBEsol on the mesh": 51.8}, "core's_part_of_a_in_HSE06_MHz": 13.8, "axial_b_MHz": {"HSE06": -22.7, "DD-PBE0": -22.9, "r²SCAN": -18.8, "PBEsol": -23.6, "PBEsol on the mesh": -23.7}, "principal_values_in_HSE06_MHz": [101, 101, 32.6], "axis_of_b_in_HSE06": "0.00 0.00 1.00", "quadrupole_coupling_eQVzz/h_MHz": {"HSE06": -4.17, "DD-PBE0": -4.18, "r²SCAN": -3.75, "PBEsol": -4.17, "PBEsol on the mesh": -4.18}, "η_in_HSE06": 0.0}, {"nucleus": "⁶⁹Ga", "count": 3, "place_Å": "0.00 2.11 -0.93", "from_the_nearest_atom_with_the_most_spin_Å": 2.3, "neighbours": "4 N at 1.82 to 2.20 Å and 1 Mo at 2.30 Å", "spin_on_each_atom": {"HSE06": 0.004, "DD-PBE0": 0.004, "r²SCAN": 0.002, "PBEsol": 0.006, "PBEsol on the mesh": 0.006}, "spin_in_its_sphere_in_HSE06": {"s": -0.003, "p": -0.003, "d": 0.003}, "isotropic_a_MHz": {"HSE06": -65.0, "DD-PBE0": -64.3, "r²SCAN": -84.9, "PBEsol": -56.0, "PBEsol on the mesh": -57.8}, "axial_b_MHz": {"HSE06": 2.0, "DD-PBE0": 2.0, "r²SCAN": 1.72, "PBEsol": 1.98, "PBEsol on the mesh": 1.95}, "principal_values_in_HSE06_MHz": [-67.7, -66.2, -61.0], "axis_of_b_in_HSE06": "0.00 1.00 0.06", "quadrupole_coupling_eQVzz/h_MHz": {"HSE06": -81.3, "DD-PBE0": -80.9, "r²SCAN": -80.4, "PBEsol": -79.3, "PBEsol on the mesh": -79.5}, "η_in_HSE06": 0.24}, {"nucleus": "⁶⁹Ga", "count": 3, "place_Å": "-3.21 1.85 -0.76", "from_the_nearest_atom_with_the_most_spin_Å": 3.78, "neighbours": "4 N at 1.93 to 1.95 Å", "spin_on_each_atom": {"HSE06": 0.003, "DD-PBE0": 0.003, "r²SCAN": 0.003, "PBEsol": 0.004, "PBEsol on the mesh": 0.004}, "spin_in_its_sphere_in_HSE06": {"s": 0.001, "p": 0.003}, "isotropic_a_MHz": {"HSE06": 26.4, "DD-PBE0": 27.4, "r²SCAN": 27.3, "PBEsol": 31.9, "PBEsol on the mesh": 33.5}, "axial_b_MHz": {"HSE06": 1.78, "DD-PBE0": 1.84, "r²SCAN": 1.89, "PBEsol": 2.08, "PBEsol on the mesh": 2.12}, "principal_values_in_HSE06_MHz": [29.9, 24.7, 24.4], "axis_of_b_in_HSE06": "0.84 -0.49 -0.22", "quadrupole_coupling_eQVzz/h_MHz": {"HSE06": 2.31, "DD-PBE0": 2.32, "r²SCAN": 2.43, "PBEsol": 2.24, "PBEsol on the mesh": 2.25}, "η_in_HSE06": 0.99}, {"nucleus": "⁶⁹Ga", "count": 3, "place_Å": "-1.60 0.92 -3.37", "from_the_nearest_atom_with_the_most_spin_Å": 3.85, "neighbours": "4 N at 1.93 to 1.96 Å", "spin_on_each_atom": {"HSE06": 0.002, "DD-PBE0": 0.002, "r²SCAN": 0.002, "PBEsol": 0.002, "PBEsol on the mesh": 0.002}, "spin_in_its_sphere_in_HSE06": {"s": 0.001, "p": 0.001}, "isotropic_a_MHz": {"HSE06": 20.2, "DD-PBE0": 21.2, "r²SCAN": 26.4, "PBEsol": 25.6, "PBEsol on the mesh": 24.8}, "axial_b_MHz": {"HSE06": 1.1, "DD-PBE0": 1.12, "r²SCAN": 1.19, "PBEsol": 1.15, "PBEsol on the mesh": 1.13}, "principal_values_in_HSE06_MHz": [22.4, 19.4, 18.8], "axis_of_b_in_HSE06": "0.09 -0.05 0.99", "quadrupole_coupling_eQVzz/h_MHz": {"HSE06": 6.66, "DD-PBE0": 6.69, "r²SCAN": 6.63, "PBEsol": 6.86, "PBEsol on the mesh": 6.92}, "η_in_HSE06": 0.31}, {"nucleus": "⁶⁹Ga", "count": 3, "place_Å": "0.00 3.70 1.83", "from_the_nearest_atom_with_the_most_spin_Å": 4.13, "neighbours": "4 N at 1.92 to 1.95 Å", "spin_on_each_atom": {"HSE06": 0.001, "DD-PBE0": 0.001, "r²SCAN": 0.001, "PBEsol": 0.002, "PBEsol on the mesh": 0.002}, "spin_in_its_sphere_in_HSE06": {"p": -0.001, "d": 0.001}, "isotropic_a_MHz": {"HSE06": -6.89, "DD-PBE0": -6.15, "r²SCAN": -8.41, "PBEsol": -3.83, "PBEsol on the mesh": -3.17}, "axial_b_MHz": {"HSE06": 0.85, "DD-PBE0": 0.89, "r²SCAN": 0.86, "PBEsol": 1.06, "PBEsol on the mesh": 1.05}, "principal_values_in_HSE06_MHz": [-8.14, -7.33, -5.18], "axis_of_b_in_HSE06": "0.00 0.13 0.99", "quadrupole_coupling_eQVzz/h_MHz": {"HSE06": 4.7, "DD-PBE0": 4.85, "r²SCAN": 4.77, "PBEsol": 5.54, "PBEsol on the mesh": 5.5}, "η_in_HSE06": 0.03}, {"nucleus": "¹⁴N", "count": 3, "place_Å": "0.00 1.87 1.26", "from_the_nearest_atom_with_the_most_spin_Å": 2.25, "neighbours": "4 Ga at 1.92 to 2.20 Å and 1 Mo at 2.25 Å", "spin_on_each_atom": {"HSE06": 0.046, "DD-PBE0": 0.047, "r²SCAN": 0.05, "PBEsol": 0.051, "PBEsol on the mesh": 0.05}, "spin_in_its_sphere_in_HSE06": {"s": 0.001, "p": 0.024}, "isotropic_a_MHz": {"HSE06": 1.3, "DD-PBE0": 1.14, "r²SCAN": 3.92, "PBEsol": 0.65, "PBEsol on the mesh": 0.61}, "core's_part_of_a_in_HSE06_MHz": -1.97, "axial_b_MHz": {"HSE06": 2.2, "DD-PBE0": 2.22, "r²SCAN": 2.25, "PBEsol": 2.25, "PBEsol on the mesh": 2.24}, "principal_values_in_HSE06_MHz": [5.69, -0.91, -0.88], "axis_of_b_in_HSE06": "0.00 -0.34 0.94", "quadrupole_coupling_eQVzz/h_MHz": {"HSE06": 0.68, "DD-PBE0": 0.7, "r²SCAN": 0.67, "PBEsol": 0.72, "PBEsol on the mesh": 0.72}, "η_in_HSE06": 0.16}, {"nucleus": "¹⁴N", "count": 3, "place_Å": "-1.64 0.94 -1.41", "from_the_nearest_atom_with_the_most_spin_Å": 2.36, "neighbours": "4 Ga at 1.93 to 2.07 Å and 1 Mo at 2.36 Å", "spin_on_each_atom": {"HSE06": 0.008, "DD-PBE0": 0.009, "r²SCAN": 0.006, "PBEsol": 0.011, "PBEsol on the mesh": 0.012}, "spin_in_its_sphere_in_HSE06": {"s": -0.001, "p": -0.004}, "isotropic_a_MHz": {"HSE06": -3.08, "DD-PBE0": -2.92, "r²SCAN": -3.95, "PBEsol": -2.28, "PBEsol on the mesh": -2.19}, "core's_part_of_a_in_HSE06_MHz": 0.23, "axial_b_MHz": {"HSE06": 0.55, "DD-PBE0": 0.55, "r²SCAN": 0.59, "PBEsol": 0.52, "PBEsol on the mesh": 0.53}, "principal_values_in_HSE06_MHz": [-3.63, -3.63, -1.97], "axis_of_b_in_HSE06": "-0.46 0.26 0.85", "quadrupole_coupling_eQVzz/h_MHz": {"HSE06": 0.54, "DD-PBE0": 0.55, "r²SCAN": 0.51, "PBEsol": 0.6, "PBEsol on the mesh": 0.6}, "η_in_HSE06": 0.04}, {"nucleus": "⁶⁹Ga", "count": 3, "place_Å": "1.66 0.95 1.89", "from_the_nearest_atom_with_the_most_spin_Å": 2.69, "neighbours": "4 N at 1.92 to 2.00 Å and 1 Mo at 2.69 Å", "spin_on_each_atom": {"HSE06": 0.005, "DD-PBE0": 0.005, "r²SCAN": 0.004, "PBEsol": 0.007, "PBEsol on the mesh": 0.007}, "spin_in_its_sphere_in_HSE06": {"p": -0.002, "d": 0.002}, "isotropic_a_MHz": {"PBEsol": 9.3, "PBEsol on the mesh": 7.11}, "axial_b_MHz": {"HSE06": -0.69, "DD-PBE0": -0.72, "r²SCAN": -0.61, "PBEsol": -0.82, "PBEsol on the mesh": -0.81}, "principal_values_in_HSE06_MHz": [-2.6, -0.98, -0.1], "axis_of_b_in_HSE06": "-0.40 -0.23 0.89", "quadrupole_coupling_eQVzz/h_MHz": {"HSE06": -15.2, "DD-PBE0": -15.2, "r²SCAN": -14.8, "PBEsol": -15.1, "PBEsol on the mesh": -15.1}, "η_in_HSE06": 0.93}], "agreement_between_methods": {"about": "Each is against HSE06. The overlap is 1 − Σ|s − s′|/Σ(|s| + |s′|) over all atoms, and is 1 where their spins are the same. The counts and the mean are over the shells above that have a principal value of 5 MHz or more in HSE06, and the mean is of the changes' sizes, in the principal value whose axis lies nearest to that of HSE06's largest.", "DD-PBE0": {"overlap_of_the_atoms'_spins": 0.99, "shells_with_the_same_sign_of_a": "6 of 6", "same_strongest_shell": true, "mean_change_in_the_largest_principal_value_percent": 4}, "r²SCAN": {"overlap_of_the_atoms'_spins": 0.98, "shells_with_the_same_sign_of_a": "6 of 6", "same_strongest_shell": true, "mean_change_in_the_largest_principal_value_percent": 22}, "PBEsol": {"overlap_of_the_atoms'_spins": 0.94, "shells_with_the_same_sign_of_a": "6 of 6", "same_strongest_shell": true, "mean_change_in_the_largest_principal_value_percent": 22}}, "host_crystal": {"space_group": "P6_3mc", "primitive_cell_Å": ["3.1839 0.0000 0.0000", "-1.5920 2.7574 0.0000", "0.0000 0.0000 5.1846"], "supercell_matrix": [[3, -1, 1], [-2, -3, 2], [1, -2, -2]], "nearest_image_Å": 12.6}, "run_times": ["a rough start in PBEsol or PBEsol+U, an HSE06 relaxation, and the couplings in HSE06 and then in the three other methods, and in PBEsol on a mesh, in VASP (157 atoms): 33,641 s on 32 vCPUs (AMD EPYC)."]}